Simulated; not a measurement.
{"formula": "TbMn2", "space_group": "Cmcm", "property": "relaxed structure and formation energy", "method": {"name": "r²SCAN", "program": "our DFT code", "known_error": "On magnetic metals in our tests, it missed measured formation enthalpies by 0.08 eV per atom and volumes by 2% on average. Its competing phases and elements may have used one too. Put on one zero, their energies agreed within 0.13 meV per atom in nine of ten, but about one magnetic run in fifty ended in another state."}, "notes": ["A learned potential took the relaxation's first steps, and DFT finished it. No distortion of lower symmetry was looked for, except any that an order of spins or orbitals brings, so the crystal may be unstable against one.", "The hull is built from a list of measured and predicted phases of these elements, in the same method. Most of those were relaxed by a learned potential and then loosely by DFT, which in a few left the potential's cell as it was.", "The states at the Fermi level are averaged over about 0.1 eV.", "A label such as Mn1 counts that element's sites, in the structure's order.", "Tb is calculated as trivalent, with its 4f electrons held in the core, so their moment and levels are left out. Its PAW file is pslibrary's, regenerated with an added f projector that was set by agreement with VASP.", "Holding 4f in the core leaves false steps in formation energy from one lanthanide to the next. The energy above the hull mostly cancels these steps. A frozen 4f shell overstates the lanthanides' contraction. In our r²SCAN tests against measured cells, insulators' volumes were typically 2% too large with Pr or Nd and 1 to 2% too small with Dy to Tm, against 0.5% too large with Y, La or Lu.", "A non-collinear magnetic order, of which none was calculated, may be lower.", "r²SCAN can give a metal moments that are too large, or that the real one lacks, and can choose the wrong order.", "r²SCAN's large moments on Mn made several metals' volumes over 5% too large in our tests."], "structure": {"cell": {"a": 5.555, "b": 9.447, "c": 8.986}, "sites": [["Tb", "8f", 0, 0.33, 0.0632], ["Mn", "4a", 0, 0, 0], ["Mn", "4c", 0, 0.8185, 0.25], ["Mn", "8g", 0.2475, 0.0712, 0.25]], "relaxed_in": "r²SCAN", "before_relaxation": {"source": "a calculated one from the Materials Project", "space_group": "P6_3/mmc", "cell": {"a": 5.377, "c": 8.174}, "sites": [["Tb", "4f", "1/3", "2/3", 0.0591], ["Mn", "2a", 0, 0, 0], ["Mn", "6h", 0.8353, 0.6706, 0.25]]}}, "values": {"formation_energy_eV_per_atom": -0.076, "energy_above_hull_meV_per_atom": 10, "band_gap_eV": 0.0, "states_at_fermi_level_per_eV_per_atom": 0.82, "unenhanced_sommerfeld_coefficient_mJ_per_K2_per_mol_of_atoms": 1.93, "density_g_per_cm3": 7.57, "volume_Å3_per_atom": 19.65, "magnetic_order_without_4f_moments": "ferrimagnetic", "kind_of_order_is_decided_in_this_method": true, "net_moment_without_4f_moments_μB_per_formula_unit": 0.02, "dimensions_of_bonding": 3, "is_polar": false, "nearest_neighbours_Å": {"Mn–Mn": 2.72, "Tb–Mn": 3.14}, "neighbours": {"Tb": "12 Mn at 3.14 to 3.28 Å and 4 Tb (3 at 3.36 and 1 at 3.41 Å)", "Mn1": "6 Mn (4 at 2.72 and 2 at 2.83 Å) and 6 Tb (2 at 3.17 and 4 at 3.26 Å) [icosahedron]", "Mn2": "6 Mn (2 at 2.73, 2 at 2.75 and 2 at 2.83 Å) and 6 Tb (2 at 3.14 and 4 at 3.25 Å) [icosahedron]", "Mn3": "6 Mn at 2.72 to 2.81 Å and 6 Tb (2 at 3.16, 2 at 3.27 and 2 at 3.28 Å) [icosahedron]"}, "lowest_mixture_of_other_formulas": [{"formula": "Tb6Mn23", "space_group": "Fm-3m", "share_of_atoms": 0.841, "formation_energy_eV_per_atom": -0.098, "structure_is_from": "the Materials Project"}, {"formula": "Tb", "share_of_atoms": 0.159}], "energy_above_that_mixture_meV_per_atom": 7}, "measured": ["Measured on TbMn2 (Fd-3m): volume 18.44 Å³/atom (diffraction).", "Measured on TbMn2 (Fd-3m): volume 18.65 Å³/atom (diffraction)."], "notes_on_the_results": {"notes": ["The crystal's relaxation began in space group P6_3/mmc with 12 atoms in the primitive cell, and didn't keep that symmetry.", "The formation energy is relative to hcp Tb (taken without spin, though weak 5d moments would lower it by about 20 meV per atom) and antiferromagnetic δ-Mn (lower in r²SCAN than its usual form).", "The crystal lies 10 meV per atom above another structure of this formula, a measured one (COD 1539314) in space group Fd-3m. That structure has a formation energy of −0.085 eV per atom and 20.1 Å³ per atom, and is listed with 6 atoms in its primitive cell. On its own mesh of k-points, that structure's gap is zero in r²SCAN.", "Its opposed Mn moments are equal, as in an antiferromagnet, and it counts as ferrimagnetic only because no symmetry relates their sites."]}, "run_times": {"relaxation_and_ground_state": ["The learned potential PET-OMat, first guess at the structure, which DFT may not use (12 atoms): 8 s on 4 vCPUs (Intel Xeon).", "Our DFT code, r²SCAN single point, 5 runs (12 atoms, spin-polarised): from 21 s (75 k-points) to 49 s (320 k-points, light settings) on 4 vCPUs (AMD EPYC), summing to 3.0 min.", "Our DFT code, r²SCAN relaxation, 6 runs (spin-polarised): from 16 s (12 atoms, 245 k-points, 2 steps) to 91 s (24 atoms, 90 k-points, 11 steps) on 16 vCPUs (AMD EPYC), summing to 4.7 min.", "Our DFT code, r²SCAN single point, 6 runs (12 atoms, spin-polarised, light settings): from 18 s (320 k-points) to 39 s (245 k-points) on 4 vCPUs (AMD EPYC), summing to 2.3 min.", "Our DFT code, r²SCAN single point, 36 runs (spin-polarised): from 9 s (12 atoms, 245 k-points, light settings) to 42 s (24 atoms, 180 k-points) on 16 vCPUs (AMD EPYC), summing to 13 min.", "Our DFT code, r²SCAN single point with band energies (12 atoms, 384 k-points, bands at 188 k-points, spin-polarised): 38 s on 16 vCPUs (AMD EPYC).", "Together these used 5.2 vCPU-hours."]}}